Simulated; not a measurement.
{"material": "amorphous Mo₇₂Ti₁₆Y₁₂", "nominal_atomic_percent": {"Mo": 72.0, "Ti": 16.0, "Y": 12.0}, "how_its_cells_were_made": "The learned potential PET-MAD-S 1.6 cooled 6 melts of about 100 atoms (starting temperature 1900 to 2200 K) at 15 to 18 K/ps, with its pressure corrected to DFT's, to 45% of their starting temperature, and then to 300 K in a few ps. VASP, in r²SCAN at one k-point, without spin, then relaxed each glass's atoms and volume at 0 K. So fast a quench leaves more disorder than a real glass has, and the composition may really crystallise or unmix.", "cell": "Number 5 of 6. One cell's values scatter about the glass's.", "atoms_in_the_cell": {"Mo": 72, "Ti": 16, "Y": 12}, "structure": {"method": "A learned potential's quench, relaxed in r²SCAN by VASP.", "cubic_cell_side_angstrom": 12.126, "positions_angstrom": {"Mo": [[8.59, 1.09, 9.04], [3.25, 10.7, 0.11], [5.01, 2.83, 4.95], [0.22, 3.25, 4.1], [5.49, 5.38, 5.21], [10.1, 11.74, 5.16], [4.81, 8.52, 4.97], [2.93, 8.46, 11.1], [4.15, 4.2, 10.27], [6.27, 6.33, 1.47], [1.26, 3.1, 1.78], [1.08, 4.87, 6.52], [2.89, 0.41, 1.63], [7.01, 2.2, 0.64], [9.47, 8.96, 10.24], [6.14, 10.86, 4.42], [9.96, 7.09, 8.4], [5.13, 7.26, 7.19], [5.41, 10.41, 10.32], [7.98, 4.19, 5.52], [6.89, 8.98, 2.36], [7.99, 10.64, 8.98], [4.38, 2.36, 8.23], [9.87, 4.78, 3.71], [9.42, 7.0, 2.48], [8.64, 9.49, 4.16], [0.87, 6.74, 11.72], [7.84, 6.14, 7.14], [2.39, 2.19, 6.13], [7.89, 11.58, 6.55], [11.34, 3.98, 11.42], [10.8, 2.66, 9.13], [5.29, 0.92, 3.03], [5.46, 6.91, 10.5], [8.94, 2.84, 11.2], [0.53, 10.16, 6.01], [11.18, 8.87, 4.22], [7.56, 9.98, 11.83], [2.66, 1.43, 3.83], [9.0, 4.92, 0.74], [0.03, 7.31, 6.57], [4.93, 0.58, 6.05], [5.59, 11.34, 1.12], [10.95, 10.91, 2.7], [5.9, 0.24, 8.7], [1.92, 5.85, 2.2], [7.09, 8.16, 9.1], [9.52, 9.27, 1.25], [0.42, 0.38, 4.84], [10.58, 7.02, 11.59], [7.46, 1.36, 4.8], [2.46, 8.41, 1.48], [11.9, 2.17, 6.53], [9.61, 6.96, 5.41], [9.38, 1.97, 6.74], [11.55, 5.23, 1.58], [10.71, 4.6, 6.5], [9.98, 2.16, 4.23], [1.89, 8.45, 4.11], [8.82, 3.98, 8.34], [4.0, 8.87, 8.91], [6.38, 4.53, 11.79], [4.33, 6.81, 3.01], [11.56, 5.46, 9.2], [2.61, 8.83, 6.79], [1.81, 4.28, 11.67], [6.81, 2.33, 7.13], [0.07, 0.92, 2.2], [1.4, 10.68, 2.88], [2.82, 6.53, 5.49], [5.92, 5.14, 8.66], [3.68, 6.17, 0.13]], "Ti": [[10.39, 2.7, 1.61], [8.36, 5.6, 10.13], [11.97, 7.94, 1.95], [7.22, 6.87, 4.16], [3.87, 4.49, 6.93], [4.2, 9.94, 2.84], [5.29, 10.26, 7.11], [5.19, 8.58, 0.52], [6.64, 2.84, 9.85], [10.08, 9.37, 6.78], [0.06, 6.12, 4.21], [7.91, 7.41, 12.06], [7.46, 8.72, 6.42], [3.11, 11.08, 5.13], [2.75, 4.26, 4.26], [7.08, 0.33, 11.16]], "Y": [[8.28, 12.11, 2.3], [7.23, 3.74, 2.88], [2.6, 11.68, 8.28], [0.37, 8.75, 9.14], [9.98, 12.01, 11.58], [1.56, 3.05, 8.89], [4.24, 1.39, 11.25], [0.84, 1.23, 11.43], [11.09, 11.76, 8.23], [0.21, 10.01, 12.07], [4.24, 3.61, 1.74], [2.52, 6.28, 8.96]]}}, "density": {"method": "The volume that VASP's r²SCAN gave after the learned potential's quench.", "known_error": "Against 31 measured amorphous metals it was 3% high on average, and its root-mean-square error in a change was 9%.", "g_per_cm3": 8.14}, "resistivity": {"method": "Calculated by the Kubo–Greenwood formula, in r²SCAN without spin, by our plane-wave PAW DFT code, at 500 eV on a shifted 3×3×3 mesh. The formula's delta function is broadened to a half-width of 0.1 eV at 1/e of its height. The conductivity is averaged over the axes. The structure is VASP's relaxed one, with no thermal motion, so the temperature enters only by the Fermi function. Spin–orbit coupling, localisation beyond the cell, and a real sample's impurities, voids and surfaces are left out.", "known_error": "It narrowly missed our bar on 93 measured amorphous metals with under 40% of Mn, Fe and Co. It was about 10% low on average, and the root-mean-square error of the logarithm was 26% (32% among films), against 53% for one constant. By a split made afterwards, the 71 that are based on transition metals give 21% against 28%, with 83% of clearly different pairs in the right order, where our bar is 85%. All ten that measure over 300 µΩ cm came out at 0.4 to 0.7 of that. Only one of the 93 held nitrogen, and none was a boride or phosphide of an early transition metal.", "at_300_k_microohm_cm": 123.0, "at_other_broadenings_microohm_cm": {"0.05 eV": 125.0, "0.2 eV": 123.0, "0.4 eV": 119.0}, "notes_on_the_results": {"cautions": ["Among the checked alloys that were calculated at 100 to 200 µΩ cm, one constant did as well as this method (22%), so a small difference from another such alloy may not be real."]}}, "density_of_states": {"method": "Our sums over the same levels, in r²SCAN without spin, by our plane-wave PAW DFT code, each broadened by exp(−x²/s²) with s = 0.15 eV, and counting both spins.", "known_error": "It wasn't checked against measurements. A measured Sommerfeld coefficient is larger than the bare one, by the electrons' coupling to vibrations and spins.", "at_the_fermi_level_per_ev_and_atom": 0.9}, "run_times": ["r²SCAN ground state and Kubo–Greenwood sums in our DFT code (100 atoms): 342 s on 16 vCPUs (AMD EPYC)."]}